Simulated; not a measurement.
{"formula": "FeCr2IrO8", "space_group": "Cmmm", "property": "band gap", "method": {"name": "HSE06, without phonons or spin–orbit coupling", "program": "dft", "known_error": "In our tests HSE06 and r²SCAN disagreed on which magnets are half-metals, as on Co₂MnSi and Co₂FeSi, and we have no test of one spin's gap against measurement."}, "notes": ["HSE06 exaggerates a metal's splitting of the spins, and can make a half-metal of one that really has no such gap, or no moments.", "The calculation keeps the crystal's symmetry, so it could miss a gap that needs orbitals or charges to order, or atoms to pair.", "Spin–orbit coupling, which is left out, can open a gap in a partly filled 4d or 5d shell.", "An atomic sphere holds only a third to three quarters of a 4d or 5d ion's spin.", "The remaining notes are on the crystal's structure and ground state.", "The magnetic orders were compared without spin–orbit coupling, which is strong on Ir, and can change which is lowest.", "r²SCAN+U can choose the wrong magnetic order, or give one to a crystal that really has none."], "caution": "Some of these results are doubtful; see the notes after them.", "values": {"band_gap_eV": 0.0, "gap_of_one_spin_eV": 2.93, "sizes_of_the_largest_moments_within_atomic_spheres_μB": {"Fe": 3.99, "Cr": 1.78, "Ir": 0.83, "O": 0.26}}, "structure": {"cell": {"a": 6.337, "b": 6.371, "c": 5.968}, "sites": [["Fe", "2a", 0, 0, 0], ["Cr", "4l", 0, 0.5, 0.2448], ["Ir", "2d", 0, 0, 0.5], ["O", "4g", 0.3093, 0, 0], ["O", "4h", 0.3037, 0, 0.5], ["O", "8n", 0, 0.2035, 0.2582]], "relaxed_in": "r²SCAN+U (U = 2.5 eV on Fe and 1 eV on Cr)", "starting_structure": "a calculated one from the Alexandria database"}, "ground_state": {"method": "r²SCAN+U", "program": "dft", "energy_above_hull_meV_per_atom": 40, "band_gap_eV": 0.0, "band_gap_with_spin_orbit_eV": 0.0, "magnetic_order": "ferrimagnetic"}, "notes_on_the_results": {"notes": ["It is a half-metal in HSE06: the majority spin has a gap of 2.93 eV, with the Fermi level about 0.2 eV above the gap's lower edge.", "In r²SCAN+U it isn't a half-metal.", "HSE06's run for the gap ends with other moments than the ground state's: the net moment per formula unit goes from 1.74 to 3.00 μB.", "The remaining notes are on the crystal's structure and ground state.", "The crystal comes out as a metal with its U, which suits insulators: a U favours moments, and an order of charges or orbitals that would open a gap can be missed."]}, "run_times": {"this_property": ["HSE06 single point with band energies, 2 runs (12 atoms, 108 k-points, bands at 14 k-points, spin-polarised): 47 to 51 s each on 16 vCPUs (AMD EPYC).", "PBEsol+U single point, 8 runs (12 atoms, 32 k-points, spin-polarised): 6 to 9 s each on 4 vCPUs (AMD EPYC), summing to 59 s.", "PBEsol+U search for the lowest filling of the orbitals (12 atoms, 32 k-points, spin-polarised, light settings): 25 s on 4 vCPUs (AMD EPYC).", "Together these used 32 vCPU-minutes."]}}